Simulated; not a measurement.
{"formula": "BiCuOSe", "space_group": "P4/nmm", "property": "sound speeds, the Debye temperature, and rough estimates of the thermal conductivity", "method": {"name": "Christoffel's equation for sound, starting from the crystal as relaxed in PBE+D3", "program": "dft", "run_in": "PBE+D3", "by_quantity": ["Debye temperature, longitudinal speed of sound, transverse speed of sound: PBE+D3, from the elastic constants"], "in_general": "The elastic constants, from strained cells in the ground state's own method, give the speeds and the Debye temperature. Cahill's model gives the conductivity of a glass, and Slack's formula a rough one for the crystal, with no scattering calculated and the anharmonicity guessed from Poisson's ratio. In our test on 51 measured crystals, with r²SCAN's elastic constants, Slack's was typically off by a factor of 2.6, either way. The ground state's own program gives the stresses. Our own scripts fit the elastic constants to them, and apply the published formulas."}, "values": {"longitudinal_sound_speed_of_a_polycrystal_in_km/s": 3.88, "shear_sound_speed_of_a_polycrystal_in_km/s": 2.01, "Debye_mean_of_the_sound_speeds_in_km/s": 2.24, "highest_sound_speed_in_any_direction_in_km/s": 4.17, "lowest_sound_speed_in_any_direction_in_km/s": 1.8, "acoustic_impedance_of_a_polycrystal_in_MRayl": 34.8, "Debye_temperature_from_the_elastic_constants_in_K": 259, "least_lattice_thermal_conductivity_at_300_K_by_Cahill's_model_in_W/(m_K)": 0.63, "lattice_thermal_conductivity_at_300_K_by_Slack's_formula_in_W/(m_K)": 3.0}, "structure": {"origin_choice": 2, "cell": {"a": 3.912, "c": 8.892}, "sites": [["Bi", "2c", 0.25, 0.25, 0.3571], ["Cu", "2a", 0.75, 0.25, 0], ["O", "2b", 0.75, 0.25, 0.5], ["Se", "2c", 0.25, 0.25, 0.8255]], "relaxed_in": "PBE+D3", "starting_structure": "a calculated one from the Materials Project"}, "notes_on_the_results": {"notes": ["Sound, from the elastic constants by the DFT code's PBE+D3: in a polycrystal 3.88 km/s lengthwise and 2.01 in shear, from a bulk modulus of 86.7 GPa, a shear modulus of 36.3 GPa and a density of 8.97 g/cm³. Its acoustic impedance is 34.8 MRayl.", "The three waves' speeds in km/s are 4.11, 2.26 and 1.99 along a; 3.34, 1.99 and 1.99 along c. Over all directions they range from 1.80 to 4.17.", "Debye temperature: 259 K, from a mean speed of 2.24 km/s, which is over the single crystal's directions and weights the slowest waves most.", "Cahill's model gives 0.63 W/(m K) at 300 K for the conductivity that its lattice would have as a glass, which is roughly the least that it could have.", "Slack's formula gives 3 W/(m K) at 300 K, for 8 atoms in the primitive cell and a Grüneisen parameter of 1.88, which is only guessed from Poisson's ratio, 0.32. No scattering of phonons was calculated."]}, "run_times": {"this_calculation": ["PBE+D3 relaxation in a fixed cell for the elastic constants, 2 runs (8 atoms, 384 k-points, 5 steps): 11 to 50 s each on 16 vCPUs (AMD EPYC).", "PBE+D3 relaxation in a fixed cell for the elastic constants, 3 runs (8 atoms, 384 k-points): from 10 s (1 step) to 24 s (3 steps) on 4 vCPUs (AMD EPYC), summing to 58 s.", "Together these used 20 vCPU-minutes."]}}